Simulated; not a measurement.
{"reaction": "BCl2(acac) → BCl(acac) + Cl", "what": "Loss of Cl from (acetylacetonato)dichloroborane as a radical, in the gas", "ligands": {"acac": "acetylacetonato"}, "about": "Each species is calculated as one uncharged molecule in vacuum, in its lowest form found, whatever its form in a real solid, liquid or vapour. Molecules are chosen to fill series, and some have never been made.", "series": ["Loss of Cl from MCl2(acac) as a radical, in the gas", "Loss of Cl from BCl2Z as a radical, in the gas"], "method": {"program": "The DFT code, in Gaussian basis sets, with all electrons and scalar relativity (X2C).", "structures": "Shapes, conformers and spins were searched with the learned potential OrbMol-v2. The lowest few of each spin were then relaxed in PBE0-D3(BJ), which also gave the harmonic vibrations. That used x2c-TZVPPall on C and H, and the energies' basis on other atoms.", "energies": "Single points on those structures, each with a search for lower electronic states, in x2c-TZVPPall (quadruple zeta from K on) with added diffuse functions, and with no counterpoise correction. Open shells are unrestricted, and so is a singlet where that lowers it. Each species has the spin that is lowest in ωB97M-V, which is the main method. ωB97M(2) is a double hybrid.", "CCSD(T)": "On restricted Hartree–Fock orbitals, in x2c-TZVPPall, plus MP2's change on going to x2c-QZVPPall with added diffuse functions. Hf to Hg instead have cc-pwCVTZ-PP and cc-pwCVQZ-PP, with core potentials. The valence is correlated, with any shells just under it, and the rest is frozen. It isn't extrapolated to a complete basis.", "thermal_terms": "An ideal gas at 1 bar, of rigid rotors with PBE0-D3(BJ)'s unscaled harmonic vibrations. The entropy of modes under about 100 cm⁻¹ is damped by Grimme's formula. Only one conformer counts, so entropies and free energies of floppy molecules are rough. All the methods share these terms, and the spin–orbit shift.", "charges_and_bond_orders": "Intrinsic charges and spin populations come from the DFT code's own form of intrinsic atomic orbitals, and bond orders are Wiberg–Mayer indices in similar orbitals.", "spin_orbit_coupling": "Only degenerate radicals' first-order lowering is counted, from their PBE0 orbitals, or for a free atom from the DFT code's built-in PBE atom."}, "check_against_measurements": "This reaction counts as unchecked, as the check had too few cases like it. On 36 measured main-group bond enthalpies (nearly all to H, halogens or alkyls, and none of them to Ga or In), ωB97M-V is off by a mean of 10 kJ/mol (3.1%), and passes the marks that were set beforehand.", "check_of_the_search": "Of 139 random reactions that were searched again, with 2.5 times the effort and other random starts, 0 of 263 species and 2 of 32 saddles came out over 4 kJ/mol lower. The largest fall in a barrier was 41 kJ/mol (13%). The reaction enthalpies moved by a mean of 0.1 kJ/mol (0.04%). That leaves out 1 whose repeat hadn't ended.", "products_less_reactants": {"enthalpy_at_298_K_kJ_per_mol": {"ωB97M-V": 328.8, "PBE0-D3(BJ)": 319.5, "r²SCAN-D4": 320.7, "ωB97M(2)": 330.5, "CCSD(T)": 315.2}, "agreement": "The 5 values agree on its sign. They span 15 kJ/mol, or 5% of ωB97M-V's.", "its_parts_kJ_per_mol": {"ωB97M-V electronic energy": 337.5, "spin–orbit shift": -3.7, "PBE0-D3(BJ) zero-point energy": -7.4, "heating to 298 K": 2.3}, "PBE0-D3(BJ)_entropy_at_298_K_J_per_mol_K": 134, "ωB97M-V_Gibbs_energy_at_1_bar_kJ_per_mol": {"298 K": 289, "500 K": 260, "700 K": 231}, "D3(BJ)_dispersion's_part_of_PBE0's_value_kJ_per_mol": 9.5}, "the_broken_bond_in_PBE0-D3(BJ)": {"ligand": "Cl", "distances_Å": {"B–Cl": 1.838}, "bond_order": 0.96, "relaxed_force_constant_N_per_m": 220, "ligand's_intrinsic_charge_e": -0.24, "ligand's_Bader_charge_e": -0.71, "electronic_energy_to_part_the_unrelaxed_fragments_kJ_per_mol": 501, "their_relaxation_afterwards_kJ_per_mol": {"the rest": -173, "the ligand": 0}}, "ceilings_on_the_rate": {"method": "A rough ceiling, as no path was searched: the equilibrium constant, times the rate at which the two products would rejoin if every collision of hard spheres 5 Å across did so, and at most kT/h. A barrier to rejoining, a change of spin or the need to line up makes the real rate lower, perhaps by powers of ten. It's the forward rate alone, in the high-pressure limit, so a small molecule at a reactor's pressure can be far slower, and a surface far faster. The rates aren't checked against measurements, and an error of 10 kJ/mol changes one 8-fold at 300 °C. The methods share their entropies, whose error can be tenfold too, and isn't in the spread.", "200 °C": {"log10_of_the_rate_per_s": {"ωB97M-V": -19.3, "PBE0-D3(BJ)": -18.2, "r²SCAN-D4": -18.4, "ωB97M(2)": -19.5, "CCSD(T)": -17.8}, "spread_across_methods_in_powers_of_ten": 1.7, "in_ωB97M-V": {"set_by": "the products' parting", "ΔH_kJ_per_mol": 329, "log10_of_the_prefactor_of_exp(−ΔH/RT)_per_s": 17.0}}, "300 °C": {"log10_of_the_rate_per_s": {"ωB97M-V": -12.9, "PBE0-D3(BJ)": -12.1, "r²SCAN-D4": -12.2, "ωB97M(2)": -13.1, "CCSD(T)": -11.7}, "spread_across_methods_in_powers_of_ten": 1.4, "in_ωB97M-V": {"set_by": "the products' parting", "ΔH_kJ_per_mol": 329, "log10_of_the_prefactor_of_exp(−ΔH/RT)_per_s": 17.1}}, "400 °C": {"log10_of_the_rate_per_s": {"ωB97M-V": -8.4, "PBE0-D3(BJ)": -7.7, "r²SCAN-D4": -7.8, "ωB97M(2)": -8.6, "CCSD(T)": -7.4}, "spread_across_methods_in_powers_of_ten": 1.2, "in_ωB97M-V": {"set_by": "the products' parting", "ΔH_kJ_per_mol": 329, "log10_of_the_prefactor_of_exp(−ΔH/RT)_per_s": 17.1}}}, "species": [{"species": "BCl2(acac)", "name": "(acetylacetonato)dichloroborane", "formula": "C5H7BCl2O2", "spin": "singlet", "starts_relaxed": {"by the learned potential": 24, "by DFT, until clearly higher": 1}, "in_PBE0-D3(BJ)": {"bonds_to_the_centre": [{"ligand": "Cl", "count": 1, "distances_Å": {"B–Cl": 1.812}, "bond_order": 1.0, "relaxed_force_constant_N_per_m": 258, "ligand's_intrinsic_charge_e": -0.2}, {"ligand": "Cl", "count": 1, "distances_Å": {"B–Cl": 1.838}, "bond_order": 0.96, "relaxed_force_constant_N_per_m": 220, "ligand's_intrinsic_charge_e": -0.24}, {"ligand": "acac", "count": 1, "binds": "by 2 of its 2 possible donor atoms", "distances_Å": {"B–O": [1.49, 1.49]}, "sum_of_those_bonds'_orders": 1.5, "ligand's_intrinsic_charge_e": 0.07}], "angles_degrees": {"Cl–B–Cl": [114], "Cl–B–O": [108, 109], "O–B–O": [110]}, "centre's_charge_e": {"intrinsic": 0.37, "Bader": 2.21}, "dipole_moment_D": 7.62, "highest_filled_level_eV": -7.71, "orbital_gap_eV": 5.11, "zero_point_energy_kJ_per_mol": 318.3, "entropy_at_298_K_J_per_mol_K": 426, "strongest_harmonic_infrared_bands_[cm⁻¹,km/mol]": [[832, 248], [886, 310], [1089, 193], [1610, 592], [1636, 393]], "atoms_Å": "B 0.000 0.000 0.000; Cl 1.014 -0.690 1.334; Cl -1.201 1.275 0.557; C 1.482 1.437 -3.122; C 0.627 0.585 -2.263; O 0.897 0.630 -1.010; C -0.376 -0.230 -2.765; C -1.006 -1.112 -1.899; C -1.965 -2.145 -2.355; O -0.772 -1.104 -0.638; H 2.532 1.219 -2.916; H 1.272 1.290 -4.179; H 1.314 2.483 -2.856; H -0.582 -0.259 -3.823; H -2.941 -1.936 -1.910; H -1.648 -3.122 -1.984; H -2.055 -2.168 -3.438"}}, {"species": "BCl(acac)", "name": "(acetylacetonato)chloroboron", "formula": "C5H7BClO2", "spin": "doublet", "⟨S²⟩_in_ωB97M-V": 0.776, "starts_relaxed": {"by the learned potential": 24, "by DFT, until clearly higher": 1}, "in_PBE0-D3(BJ)": {"bonds_to_the_centre": [{"ligand": "Cl", "count": 1, "distances_Å": {"B–Cl": 1.751}, "bond_order": 1.15, "relaxed_force_constant_N_per_m": 364, "ligand's_intrinsic_charge_e": -0.11}, {"ligand": "acac", "count": 1, "binds": "by 2 of its 2 possible donor atoms", "distances_Å": {"B–O": [1.359, 1.359]}, "sum_of_those_bonds'_orders": 2.16, "ligand's_intrinsic_charge_e": -0.45}], "angles_degrees": {"Cl–B–O": [118], "O–B–O": [123]}, "centre's_charge_e": {"intrinsic": 0.56, "Bader": 2.3}, "centre's_intrinsic_spin_population": -0.01, "dipole_moment_D": 3.1, "highest_filled_level_eV": -4.62, "orbital_gap_eV": 3.34, "zero_point_energy_kJ_per_mol": 310.9, "entropy_at_298_K_J_per_mol_K": 394, "strongest_harmonic_infrared_bands_[cm⁻¹,km/mol]": [[1252, 567], [1341, 264], [1356, 103], [1425, 180], [3025, 80]], "atoms_Å": "B 0.000 0.000 0.000; Cl -0.971 -1.074 0.986; C 1.329 3.388 0.357; C 1.069 2.085 -0.282; O 0.303 1.231 0.489; C 1.494 1.652 -1.517; C 1.181 0.403 -2.003; C 1.566 -0.185 -3.299; O 0.414 -0.437 -1.218; H 1.934 4.018 -0.293; H 0.394 3.912 0.578; H 1.855 3.262 1.309; H 2.092 2.315 -2.126; H 2.145 -1.103 -3.159; H 2.165 0.520 -3.874; H 0.683 -0.453 -3.888"}}, {"species": "Cl", "name": "chlorine atom", "formula": "Cl", "smiles": "[Cl]", "spin": "doublet", "⟨S²⟩_in_ωB97M-V": 0.752}], "run_times": ["search over shapes, conformers and spins, with the learned potential OrbMol-v2, 2 runs (16 to 17 atoms): 56 to 70 s each on 4 vCPUs (AMD EPYC).", "PBE0-D3(BJ) relaxations and vibrations, in the DFT code, 2 runs (16 to 17 atoms): 137 to 147 s each on 8 vCPUs (AMD EPYC).", "single points in four functionals, with PBE0's charges and bond orders, in the DFT code, 2 runs (16 to 17 atoms): 55 to 97 s each on 8 vCPUs (AMD EPYC).", "PBE0-D3(BJ) relaxations and vibrations, in the DFT code (1 atoms): 5 s on 4 vCPUs (Intel Xeon).", "single points in four functionals, with PBE0's charges and bond orders, in the DFT code (1 atoms): 7 s on 4 vCPUs (Intel Xeon).", "CCSD(T) in a triple-zeta basis, and MP2 in a quadruple-zeta one, in the DFT code (17 atoms): 426 s on 16 vCPUs (AMD EPYC).", "CCSD(T) in a triple-zeta basis, and MP2 in a quadruple-zeta one, in the DFT code, in which at least one calculation stopped for want of memory (16 atoms): 81 s on 16 vCPUs (AMD EPYC).", "CCSD(T) in a triple-zeta basis, and MP2 in a quadruple-zeta one, in the DFT code (16 atoms): 721 s on 32 vCPUs (AMD EPYC).", "CCSD(T) in a triple-zeta basis, and MP2 in a quadruple-zeta one, in the DFT code (1 atoms): 4 s on 4 vCPUs (AMD EPYC).", "PBE0-D3(BJ) single points of the two unrelaxed fragments, in the DFT code (16 atoms): 23 s on 4 vCPUs (Intel Xeon)."]}